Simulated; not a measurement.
{"formula": "Bi2RuO6", "space_group": "P4_2/mnm", "property": "lattice thermal conductivity", "of": {"temperature_K": 600}, "method": {"name": "the phonons' Boltzmann equation with three-phonon, four-phonon and isotope scattering but none by electrons or spins, and wave-like tunnelling between branches, on forces from r²SCAN", "program": "The DFT code, phono3py 4.13 and FourPhonon 1.3, with our own scripts for the force constants", "known_error": "In our tests near 300 K, some in PBEsol, crystals that were too anharmonic for this method or had imaginary modes came out at 0.3 to 4 times the measured value."}, "notes": ["The crystal is taken as perfectly ordered, and any mixing of its elements on one kind of site, as in a solid solution, would usually lower the conductivity, and greatly if their masses differ widely.", "The supercells' electrons are smeared by 0.2 eV, which weakens any anomaly that comes from the Fermi surface.", "Wavevectors q are in the reciprocal axes of the conventional cell.", "The vibrations are calculated without spin–orbit coupling, which can shift them with such heavy atoms.", "The remaining notes are on the crystal's structure and ground state.", "Without a U, r²SCAN can turn an insulating oxide or halide with moments into a metal.", "The magnetic orders were compared without spin–orbit coupling, which is strong on Ru, and can change which is lowest.", "r²SCAN can give a metal moments that are too large, or that the real one lacks, and can choose the wrong order."], "caution": "Some of these results are doubtful; see the notes after them.", "values": {"conductivity_W_per_m_K": null}, "structure": {"cell": {"a": 4.973, "c": 10.072}, "sites": [["Bi", "4e", 0, 0, 0.3338], ["Ru", "2a", 0, 0, 0], ["O", "4f", 0.2779, 0.2779, 0], ["O", "8j", 0.318, 0.318, 0.3528]], "relaxed_in": "r²SCAN", "starting_structure": "a calculated one from the Alexandria database"}, "ground_state": {"method": "r²SCAN", "program": "dft", "energy_above_hull_meV_per_atom": 67, "magnetic_order": "antiferromagnetic"}, "notes_on_the_results": {"notes": ["The conductivity isn't settled, since at 600 K the calculated widths of its phonons are on average 9.7% of their frequencies, and we trust this perturbation theory only up to 8%. The fitted force constants give no imaginary phonon.", "The solution itself came to 1.87 W/(m K), as a mean over directions. That and the figures below may be far off, and count as no values. In our tests, crystals that were too anharmonic mostly came out at 0.4 to 0.9 times their measured conductivities, but CuI at 4 times. The force constants were fitted to the forces in 34 randomly displaced supercells, without the long-range forces of Born charges, which need a gap.", "By direction, the solution came to 1.79 W/(m K) in the plane of a and b, and 2.03 along c.", "The forces are those of the antiferromagnetic state that was calculated, at 0 K. Its spins then have less symmetry than the crystal, so the fit averages the force constants over their domains, and misses the harmonic forces by 3.0%. Heat that the spins carry is left out, and so is their scattering of phonons. That scattering would lower the lattice's part, above all where the spins are disordered. In r²SCAN the crystal has no gap, or one of under 0.1 eV. Heat that electrons carry, which is most of a good metal's, is left out, and so is their scattering of phonons. In our test, InAs, InSb and black phosphorus, whose calculated gaps are under 0.1 eV, came within 13% of their measured conductivities. Cu, TiC and θ-TaN came within 15% of the lattice's part in published calculations that have that scattering, but W was 4 times as high. Al was about 2 to 3.5 times as high as published even without it. TiN, HfN, TaC and NbC, which were checked for their high values, were 4 to 9 times as high as published lattice parts.", "The heat capacity is 2.85 MJ/(m³ K). In displacements as large as classical thermal motion's, the cubic forces are 24% of the harmonic ones. The strongest bonds set that figure, which says little of a loosely held atom. Over all the modes, most of which carry little heat, the phonons' widths are on average 9.7% of their frequencies. Four-phonon collisions make 18% of the scattering of those that carry the heat.", "Half of the heat is carried by phonons below 55 cm⁻¹, and nine tenths below 278, in a spectrum that reaches 620. Half is carried by free paths of over 4.0 nm, in modes that hold 2.0% of the heat capacity. Half is carried by phonons that are faster than 2.3 km/s, and half by those that live longer than 1.9 ps. These medians follow whichever modes still carry the heat, so more scattering can raise them.", "By frequency, in steps of 50 cm⁻¹ from zero, the shares of the heat are 40, 34, 12, 2, 1, 1, 1, 1, 2 and 3%, with 3% above 500. By branch, counted from the lowest at each wavevector, the first 6 carry 21, 17, 10, 5, 14 and 2%, and the other 48 together 31%.", "These are the 8 modes with the largest shares of the heat on this mesh of 405 wavevectors, each with its number of equivalent wavevectors, its frequency, speed and lifetime, and their joint share: branch 1 at q = (1/9, 0, 0), ×4, 17 cm⁻¹, 2.3 km/s, 28 ps, 3.8%; branch 5 at q = (1/9, 0, 1/5), ×8, 50 cm⁻¹, 4.8 km/s, 3.6 ps, 3.6%; branch 5 at q = (0, 0, 1/5), ×2, 40 cm⁻¹, 5.9 km/s, 7.6 ps, 3.0%; branch 1 at q = (1/9, 0, 1/5), ×8, 25 cm⁻¹, 2.3 km/s, 12 ps, 2.9%; branch 2 at q = (2/9, 1/9, 0), ×8, 38 cm⁻¹, 4.2 km/s, 3.7 ps, 2.2%; branch 2 at q = (1/9, 0, 1/5), ×8, 32 cm⁻¹, 3.3 km/s, 4.2 ps, 2.0%; branch 3 at q = (1/9, 0, 0), ×4, 33 cm⁻¹, 4.2 km/s, 4.2 ps, 2.0%; branch 2 at q = (1/9, 0, 0), ×4, 29 cm⁻¹, 3.8 km/s, 4.5 ps, 1.7%. The modes nearest Γ also stand for the longer waves that the mesh misses, so their shares, and those of the lowest frequencies, depend on the mesh. The four-phonon rates are sampled at random, so the lifetime and share of a mode that is scattered mostly that way can be far off.", "It would be 16% higher without four-phonon scattering, the same with one isotope of each element, and the same by relaxation times, which treat every collision as resisting the flow. Tunnelling between modes gives 36% of it, or 0.67 W/(m K), which is left out of the shares of the heat above. Our own correction for the longest sound waves, which phono3py's mesh samples poorly, gives 7% of the conductivity. In grains of 100 nm, whose walls scatter every phonon, it is 1.75 W/(m K), or 94% as much. That includes 0.67 W/(m K) of tunnelling, which was calculated again with the walls' scattering added to the modes' widths. Of the heat in those grains, tunnelling aside, half is carried below 61 cm⁻¹ and nine tenths below 311, and the lowest three branches carry 45%. With tunnelling, the conductivity within such a grain is 1.67 W/(m K) along a, 1.67 along b and 1.90 along c. Tunnelling isn't calculated again for the mean values without four-phonon scattering and with one isotope of each element, but is held at 0.67 W/(m K).", "By the fitted force constants, the lowest optical mode at Γ is 38 cm⁻¹, moving the atoms mostly perpendicular to c, with 89% of its kinetic energy on Bi and 11% on O; and the lowest mode of the waves that double the cell, at Z, is 28 cm⁻¹, moving the atoms mostly perpendicular to c, with 82% of its kinetic energy on Bi and 11% on O. Under 40 cm⁻¹ the fit can be off by tens of cm⁻¹, and can hide a weak instability. A mode can be low because its atoms are heavy, so these shares needn't show which atom is held most loosely.", "At 600 K its phonons are strongly damped. Heat then also shifts their frequencies, which is left out, and can change the value by a third or more.", "Its harmonic spectrum, by frozen waves, leaves it unsettled whether any mode is imaginary. The lowest came out at 25i cm⁻¹ at R.", "The remaining notes are on the crystal's structure and ground state.", "The crystal lies 67 meV per atom above another structure of this formula, one built by analogy with a form of Bi₂WO₆, in space group C2/m."]}, "run_times": {"this_property": ["Drawing of randomly displaced supercells: 3 s on 4 vCPUs (Intel Xeon).", "r²SCAN single point, 28 runs (spin-polarised): from 2.2 min (108 atoms, 12 k-points) to 7.1 min (180 atoms, 12 k-points) on 16 vCPUs (AMD EPYC), summing to 2.1 h.", "r²SCAN single point, 10 runs (spin-polarised): from 3.2 min (108 atoms, 48 k-points) to 6.4 min (180 atoms, 16 k-points) on 32 vCPUs (AMD EPYC), summing to 53 min.", "phono3py and FourPhonon, phonon Boltzmann transport with three-phonon scattering and randomly sampled four-phonon processes, after a fit of force constants to given forces (18 atoms, 405 three-phonon q-points): 2.3 min on 16 vCPUs (Intel Xeon).", "Together these used 62 vCPU-hours."]}}